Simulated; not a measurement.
{"formula": "Sr2MnBr6", "space_group": "P2_1/c", "property": "magnetic ground state among collinear orders", "method": {"name": "r²SCAN+U+rVV10 (U = 1.7 eV on Mn)", "program": "dft", "known_error": "On oxides and halides with a U in our tests, it told rightly whether a magnet has a net moment or is an antiferromagnet in 158 of 184, missed measured ordered moments by 0.3 μB on average, and gave an order to 10 of 11 that really have none. Its competing phases and elements may have used any of our builds. Put on one zero, their energies agreed within 0.13 meV per atom in nine of ten, but about one magnetic run in fifty ended in another state."}, "notes": ["The moments are spins alone, and a site's is that within a sphere whose radius is about 0.4 of its atom's shortest bond.", "In our tests on five chlorides and bromides, the gap in r²SCAN with a U was up to 1.5 eV too narrow."], "caution": "Some of these results are doubtful; see the notes after them.", "values": {"magnetic_order": "antiferromagnetic", "kind_of_order_is_decided_in_this_method": true, "net_moment_μB_per_formula_unit": 0.0, "site_moments_μB": {"Mn": [4.52, -4.52]}, "list_of_orders": [{"order": "the ground state's order (spins opposed in none of the Mn–Mn pairs at 6.83 Å and all at 7.13 Å)", "energy_meV_per_magnetic_atom": -0.8}, {"order": "spins opposed in none of the Mn–Mn pairs at 6.83 Å and half at 7.13 Å", "energy_meV_per_magnetic_atom": -0.7}, {"order": "spins opposed in all of the Mn–Mn pairs at 6.83 Å and half at 7.13 Å", "energy_meV_per_magnetic_atom": -0.6}, {"order": "spins opposed in all of the Mn–Mn pairs at 6.83 Å and all at 7.13 Å", "energy_meV_per_magnetic_atom": -0.5}, {"order": "parallel spins", "energy_meV_per_magnetic_atom": 0}]}, "structure": {"cell": {"a": 6.834, "b": 7.881, "c": 11.893, "beta": 124.05}, "sites": [["Sr", "4e", 0.2878, 0.1105, 0.7466], ["Mn", "2a", 0, 0, 0], ["Br", "4e", 0.1347, 0.0288, 0.2549], ["Br", "4e", 0.2187, 0.6925, 0.0566], ["Br", "4e", 0.3862, 0.1714, 0.0583]], "relaxed_in": "r²SCAN+U+rVV10 (U = 1.7 eV on Mn)", "starting_structure": "a calculated one from the Alexandria database"}, "ground_state": {"method": "r²SCAN+U+rVV10", "program": "dft", "energy_above_hull_meV_per_atom": 0}, "notes_on_the_results": {"notes": ["By their coarse meshes of k-points, the list's energies can be several meV off.", "The lowest orders that were compared lie within 1 meV per magnetic atom of each other, so in this method the crystal would order only below about 10 K, if at all, unless other pairs of spins couple more strongly.", "Spins are parallel out to 6.83 Å, and opposed in all of the Mn–Mn pairs at 7.13 Å and in all at 7.22 Å. The spins form alternating (001) layers, 4.9 Å apart. With its spins parallel, the net moment is 5.00 μB per formula unit, which counts the spin outside the spheres too.", "This is the lowest state found from six collinear starts. The list's distances and energies, per Mn, are from rougher runs with fewer k-points, on the structure relaxed from parallel spins. With the full k-points, and relaxed only where that promised a gain, this state lies 0.8 meV per Mn below parallel spins. Relaxing this order promised next to no gain, so its structure is the one to which the parallel start relaxed. The list leaves out further states, from −0.4 up."]}}